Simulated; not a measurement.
{"formula": "Fr2AgAuCl6", "space_group": "I4/mmm", "property": "Mössbauer parameters", "of": {"nucleus": "197Au"}, "method": {"name": "r²SCAN+rVV10", "program": "dft", "known_error": "Those of linear gold(I) were 11 to 38% too small, and those of square-planar gold(III) up to 1.9 mm/s off, most of all where the measured one is near zero."}, "notes": ["Spin–orbit coupling is left out, which can move the gradients at and beside Au. In our tests it moved some heavy elements' by next to nothing, and Bi's in Bi₂Se₃ by over half.", "The remaining notes are on the crystal's structure and ground state.", "Rough estimates, from structures that learned potentials relaxed, put some other structures of this formula higher, and DFT didn't calculate them.", "Nearly all the compounds of Fr from which the hull is built are copies of like elements' compounds, so a missing competing phase is likelier than usual.", "r²SCAN+rVV10 puts Cu's and Ag's filled d levels too high, so such a compound's gap is typically 1 to 2 eV too narrow, and can close."], "structure": {"cell": {"a": 7.253, "c": 11.071}, "sites": [["Fr", "4d", 0, 0.5, 0.25], ["Ag", "2a", 0, 0, 0], ["Au", "2b", 0, 0, 0.5], ["Cl", "4e", 0, 0, 0.2165], ["Cl", "8h", 0.2716, 0.2716, 0]], "relaxed_in": "r²SCAN+rVV10", "starting_structure": "a guess, made by putting other elements into another crystal's structure, with its cell estimated from like compounds, by learned potentials and a fit to DFT's volumes"}, "values": {"sites": {"Au": {"isomer_shift_mm_per_s": null, "quadrupole_splitting_mm_per_s": -0.42, "Vzz_1e21_V_per_m2": -3.96, "asymmetry": 0, "Vzz_axis": "along c"}}}, "ground_state": {"method": "r²SCAN+rVV10", "program": "dft", "energy_above_hull_meV_per_atom": 0, "magnetic_order": "none"}, "notes_on_the_results": {"notes": ["The parameters are for atoms at rest. Velocities are for the γ ray of 77.3 keV. The splitting has the sign of eQVzz, for the ground level's tabulated quadrupole moment Q of +547 mb (Stone, IAEA, INDC(NDS)-0833, 2021).", "At Au the isomer shift comes out as −0.63 mm/s.", "By Löwdin's projections in the DFT code, Au's d orbitals hold 9.32 electrons, and dxy + dx²−y² − (dxz + dyz)/2 − dz² is −0.52, with z along the axis of Vzz. These counts move charge from anions to cations, so they compare only between sites with like neighbours, and to about 0.03 electron. A positive imbalance makes Vzz more positive, but uneven p orbitals, which aren't counted, often outweigh it.", "The isomer shift is against a source in Pt, from the density at the nucleus by a straight line that is fitted to the measured shifts of 12 sites. It misses those by nearly a fifth of their range, so the shift isn't given as a value."]}, "run_times": {"this_property": ["r²SCAN+rVV10 single point with electric field gradients (10 atoms, 5×5×5 k-mesh): 19 s on 4 vCPUs (Intel Xeon).", "r²SCAN+rVV10 single point (10 atoms, 5×5×5 k-mesh): 16 s on 4 vCPUs (AMD EPYC).", "Together these used 2.3 vCPU-minutes."]}}